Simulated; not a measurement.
{"formula": "Ta4RhSi", "space_group": "P4/mcc", "property": "electric field gradients and quadrupole couplings", "method": {"name": "r²SCAN", "program": "dft", "known_error": "In our tests on 74 crystals, 83 quadrupole couplings of various elements lay typically 10% from the measured ones, and within 25% four times in five, though small ones can be far off."}, "notes": ["The gradients are for atoms at rest. Vzz is the tensor's principal value of largest size. A coupling is the size of eQVzz/h, for the isotope's tabulated quadrupole moment Q (Stone, IAEA, INDC(NDS)-0833, 2021).", "Spin–orbit coupling is left out, which can move the gradients at and beside Ta. In our tests it moved some heavy elements' by next to nothing, and Bi's in Bi₂Se₃ by over half."], "caution": "Some of these results are doubtful; see the notes after them.", "values": {"sites": {"Ta": {"Vzz_1e21_V_per_m2": 10.9, "asymmetry": 0.26, "Vzz_axis": "at right angles to c", "isotope": "181Ta", "quadrupole_coupling_size_MHz": 833, "highest_NQR_line_MHz": 177}, "Rh": {"Vzz_1e21_V_per_m2": -4.85, "asymmetry": 0.0}, "Si": {"Vzz_1e21_V_per_m2": 4.04, "asymmetry": 0.0}}}, "structure": {"cell": {"a": 6.252, "c": 5.096}, "sites": [["Ta", "8m", 0.1601, 0.3423, 0], ["Rh", "2a", 0, 0, 0.25], ["Si", "2c", 0.5, 0.5, 0.25]], "relaxed_in": "r²SCAN", "starting_structure": "a calculated one from the Alexandria database"}, "ground_state": {"method": "r²SCAN", "program": "dft", "energy_above_hull_meV_per_atom": 98, "magnetic_order": "none"}, "notes_on_the_results": {"notes": ["By Löwdin's projections, Ta's d orbitals hold 4.05 electrons, and dxy + dx²−y² − (dxz + dyz)/2 − dz² is +0.03, with z along the axis of Vzz. These counts move charge from anions to cations, so they compare only between sites with like neighbours, and to about 0.03 electron. A positive imbalance makes Vzz more positive, but uneven p orbitals, which aren't counted, often outweigh it.", "At Rh and Si, a coarser mesh of k-points may change the gradient by up to a quarter, or by 0.04 × 10²¹ V/m² where it is small."]}, "run_times": {"this_property": ["r²SCAN single point with electric field gradients (12 atoms, 900 k-points): 10 s on 16 vCPUs (Intel Xeon).", "r²SCAN single point with electric field gradients (12 atoms, 432 k-points): 31 s on 4 vCPUs (Intel Xeon).", "r²SCAN single point (12 atoms, 432 k-points): 48 s on 4 vCPUs (Intel Xeon).", "Together these used 7.9 vCPU-minutes."]}}